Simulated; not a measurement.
{"material": "monolayer SnSe₂ on Sb(0001)", "family": "contacts to monolayer semiconductors", "design": {"channel": "SnSe2", "contact": "Sb", "face": null}, "system": "monolayer SnSe₂ on Sb(0001)", "channel": "SnSe₂", "contact": "Sb", "contact_structure": "arsenic type", "contact_face": "(0001)", "method": "One unstrained sheet on a slab of the contact, relaxed in r²SCAN+rVV10 by our DFT code, with 0.1 eV of Gaussian smearing, from a structure that the learned potential PET-MAD had chosen and relaxed. The free sheet's HSE06 band edges, with spin–orbit shifts from r²SCAN in VASP, are placed by the electrostatic potential at the sheet's innermost atoms. The values are the cells' weighted mean.", "check_against_measurements": {"summary": "Against published spectra of 18 monolayers on clean conductors (such as those of Bruix et al.), hole barriers were 0.20 eV off (root mean square, and 0.64 at worst), and the change from one channel to another 0.13 eV off, while three monolayer transistors' electron barriers (Xing et al. and Liu et al.) were 0.16 to 0.63 eV under the calculated ones. The change from one contact to another is much less sure: in those spectra it was 0.23 eV off, no better than predicting no change (0.20), and in devices, mostly of thicker flakes that were calculated as one sheet, it was 0.34 eV off against 0.42, a gain that rests on one laboratory's series, with only 5 of 14 large calculated changes measured at half their size or more. One more measured contact gave no result, as its relaxation didn't settle. A later comparison, with one spectrum each of MoSSe, WSSe, PtTe₂, phosphorene, arsenene and PbI₂ (such as that of Sakano et al.), was worse: their hole barriers were 0.38 eV off (0.73 for phosphorene), and a change of channel 0.41 eV, against 0.73 for predicting none. Beyond those, only the dichalcogenides of Mo and W, PtSe₂, InSe and GaSe were compared. The other properties, the metallic compounds and most of the other contacts weren't.", "properties": {"electron barrier": {"bar": "missed, with an error of 0.23 eV in a change of contact in spectra, against 0.20 for predicting no change, though it met the bar in devices and, over all the spectra, for a change of channel", "least_change_taken_as_resolved": "0.45 eV"}, "hole barrier": {"bar": "missed, with an error of 0.23 eV in a change of contact in spectra, against 0.20 for predicting no change, though it met the bar in devices and, over all the spectra, for a change of channel", "least_change_taken_as_resolved": "0.45 eV"}}, "failed": {"a barrier's change between two contacts, against spectra": "an error in a change of 0.23 eV, against a bar of 0.40 and 0.20 for predicting no change, though it beat that against devices"}}, "limits": "This is an ideal, clean and static contact to an undoped sheet, unlike a metal that is evaporated straight onto one. The free sheet's edges are moved rigidly, which leaves out the contact's screening of the gap and the mixing of their states. Barriers read from transistors can be far lower. Only pure Fe, Co and Ni have spin, and no charge density wave is looked for, though a contact's free top layer can relax into one. The sheet can shift one thin slab's work function by up to about 0.3 eV.", "definitions": "The electron barrier is the sheet's conduction edge less the Fermi level, and the hole barrier the Fermi level less its valence edge. The spacing is between the two facing planes of atoms. The work of separation parts the two without letting either relax.", "free_sheet": {"structure": "1T", "lattice_A": [3.816, 3.816], "ionisation_energy_eV": 6.482, "electron_affinity_eV": 5.047}, "values": {"electron_barrier_eV": 0.137, "hole_barrier_eV": 1.298, "work_function_of_slab_underside_eV": 4.354, "vacuum_level_change_on_adding_sheet_eV": 0.83, "rigid_work_of_separation_J_per_m2": 0.277, "spacing_between_outer_planes_A": 3.252}, "cells": [{"contact_thickness": "6 planes", "contact_strains": [-0.0001, -0.0001], "area_A2": 113.51, "weight": 0.5, "values": {"electron_barrier_eV": 0.138, "hole_barrier_eV": 1.297, "work_function_of_slab_underside_eV": 4.392, "vacuum_level_change_on_adding_sheet_eV": 0.793, "rigid_work_of_separation_J_per_m2": 0.274, "spacing_between_outer_planes_A": 3.242}, "largest_force_eV_per_A": 0.024, "structure_from_learned_potential": {"cell_A": [[11.449, 0.0, 0.0], [-5.724, 9.915, 0.0], [0.0, 0.0, 29.696]], "symbols": ["Sn", "Se", "Se", "Sn", "Se", "Se", "Sn", "Se", "Se", "Sn", "Se", "Se", "Sn", "Se", "Se", "Sn", "Se", "Se", "Sn", "Se", "Se", "Sn", "Se", "Se", "Sn", "Se", "Se", "Sb", "Sb", "Sb", "Sb", "Sb", "Sb", "Sb", "Sb", "Sb", "Sb", "Sb", "Sb", "Sb", "Sb", "Sb", "Sb", "Sb", "Sb", "Sb", "Sb", "Sb", "Sb", "Sb", "Sb", "Sb", "Sb", "Sb", "Sb", "Sb", "Sb", "Sb", "Sb", "Sb", "Sb", "Sb", "Sb", "Sb", "Sb", "Sb", "Sb", "Sb", "Sb"], "positions_A": [[6.777, 5.342, 21.159], [6.794, 7.564, 22.696], [8.656, 6.405, 19.536], [4.889, 8.67, 21.116], [4.89, 10.877, 22.62], [6.85, 9.726, 19.499], [2.962, 11.955, 21.027], [2.991, 14.116, 22.647], [4.871, 13.041, 19.431], [10.605, 5.331, 21.06], [10.63, 7.539, 22.628], [12.498, 6.443, 19.431], [8.715, 8.641, 21.119], [8.714, 10.887, 22.625], [10.602, 9.721, 19.447], [6.799, 11.958, 21.032], [6.787, 14.153, 22.609], [8.697, 13.083, 19.427], [14.416, 5.358, 21.048], [14.385, 7.556, 22.624], [16.345, 6.506, 19.528], [12.522, 8.654, 21.015], [12.513, 10.85, 22.592], [14.454, 9.764, 19.442], [10.601, 11.952, 21.032], [10.568, 14.151, 22.643], [12.469, 13.094, 19.472], [-0.054, -0.003, 16.248], [4.101, 1.413, 16.265], [0.821, 4.257, 16.314], [-2.442, 7.123, 16.222], [8.186, 2.816, 16.244], [4.911, 5.628, 16.228], [1.622, 8.511, 16.251], [2.442, 6.13, 14.76], [6.529, 7.557, 14.742], [8.973, 0.467, 14.71], [5.734, 3.278, 14.724], [-0.808, 8.994, 14.714], [1.624, 1.894, 14.785], [-1.618, 4.726, 14.766], [4.089, 8.026, 12.4], [-3.271, 9.443, 12.4], [-0.818, 2.361, 12.4], [7.36, 5.193, 12.4], [6.542, 0.944, 12.4], [3.271, 3.777, 12.4], [0.0, 6.61, 12.4], [0.818, 4.249, 10.892], [4.906, 5.666, 10.892], [1.636, 8.498, 10.892], [4.089, 1.416, 10.892], [-2.453, 7.082, 10.892], [5.724, 9.915, 10.892], [8.178, 2.833, 10.892], [2.453, 6.138, 8.504], [6.542, 7.554, 8.504], [8.995, 0.472, 8.504], [5.724, 3.305, 8.504], [-0.818, 8.97, 8.504], [1.636, 1.888, 8.504], [-1.636, 4.721, 8.504], [-0.818, 2.361, 7.0], [3.271, 3.777, 7.0], [0.0, 6.61, 7.0], [-3.271, 9.443, 7.0], [7.36, 5.193, 7.0], [4.089, 8.026, 7.0], [6.542, 0.944, 7.0]]}, "structure_after_dft": {"cell_A": [[11.449, 0.0, 0.0], [-5.724, 9.915, 0.0], [0.0, 0.0, 29.696]], "symbols": ["Sn", "Se", "Se", "Sn", "Se", "Se", "Sn", "Se", "Se", "Sn", "Se", "Se", "Sn", "Se", "Se", "Sn", "Se", "Se", "Sn", "Se", "Se", "Sn", "Se", "Se", "Sn", "Se", "Se", "Sb", "Sb", "Sb", "Sb", "Sb", "Sb", "Sb", "Sb", "Sb", "Sb", "Sb", "Sb", "Sb", "Sb", "Sb", "Sb", "Sb", "Sb", "Sb", "Sb", "Sb", "Sb", "Sb", "Sb", "Sb", "Sb", "Sb", "Sb", "Sb", "Sb", "Sb", "Sb", "Sb", "Sb", "Sb", "Sb", "Sb", "Sb", "Sb", "Sb", "Sb", "Sb"], "positions_A": [[6.777, 5.346, 21.162], [6.793, 7.567, 22.709], [8.654, 6.405, 19.539], [4.89, 8.67, 21.118], [4.887, 10.885, 22.631], [6.849, 9.726, 19.502], [2.962, 11.961, 21.03], [2.99, 14.12, 22.66], [4.873, 13.046, 19.438], [10.604, 5.334, 21.068], [10.636, 7.54, 22.64], [12.501, 6.44, 19.442], [8.712, 8.64, 21.12], [8.712, 10.882, 22.635], [10.6, 9.717, 19.451], [6.798, 11.959, 21.039], [6.79, 14.152, 22.622], [8.697, 13.085, 19.435], [14.418, 5.36, 21.06], [14.391, 7.561, 22.639], [16.347, 6.504, 19.532], [12.523, 8.652, 21.021], [12.512, 10.851, 22.6], [14.459, 9.764, 19.448], [10.597, 11.95, 21.032], [10.568, 14.144, 22.654], [12.47, 13.099, 19.475], [-0.056, -0.0, 16.227], [4.103, 1.415, 16.244], [0.825, 4.258, 16.284], [-2.431, 7.13, 16.196], [8.195, 2.817, 16.229], [4.919, 5.619, 16.202], [1.624, 8.511, 16.236], [2.444, 6.135, 14.731], [6.531, 7.559, 14.713], [8.972, 0.468, 14.68], [5.743, 3.273, 14.69], [-0.8, 9.0, 14.678], [1.626, 1.894, 14.755], [-1.615, 4.727, 14.735], [4.089, 8.026, 12.37], [-3.271, 9.443, 12.37], [-0.818, 2.361, 12.37], [7.36, 5.193, 12.37], [6.542, 0.944, 12.37], [3.271, 3.777, 12.37], [0.0, 6.61, 12.37], [0.818, 4.249, 10.873], [4.906, 5.666, 10.873], [1.636, 8.498, 10.873], [4.089, 1.416, 10.873], [-2.453, 7.082, 10.873], [5.724, 9.915, 10.873], [8.178, 2.833, 10.873], [2.453, 6.138, 8.547], [6.542, 7.554, 8.547], [8.995, 0.472, 8.547], [5.724, 3.305, 8.547], [-0.818, 8.97, 8.547], [1.636, 1.888, 8.547], [-1.636, 4.721, 8.547], [-0.818, 2.361, 7.037], [3.271, 3.777, 7.037], [0.0, 6.61, 7.037], [-3.271, 9.443, 7.037], [7.36, 5.193, 7.037], [4.089, 8.026, 7.037], [6.542, 0.944, 7.037]]}}, {"contact_thickness": "8 planes", "contact_strains": [-0.0001, -0.0001], "area_A2": 113.51, "weight": 0.5, "values": {"electron_barrier_eV": 0.137, "hole_barrier_eV": 1.298, "work_function_of_slab_underside_eV": 4.317, "vacuum_level_change_on_adding_sheet_eV": 0.867, "rigid_work_of_separation_J_per_m2": 0.28, "spacing_between_outer_planes_A": 3.262}, "largest_force_eV_per_A": 0.035, "structure_from_learned_potential": {"cell_A": [[11.449, 0.0, 0.0], [-5.724, 9.915, 0.0], [0.0, 0.0, 33.607]], "symbols": ["Sn", "Se", "Se", "Sn", "Se", "Se", "Sn", "Se", "Se", "Sn", "Se", "Se", "Sn", "Se", "Se", "Sn", "Se", "Se", "Sn", "Se", "Se", "Sn", "Se", "Se", "Sn", "Se", "Se", "Sb", "Sb", "Sb", "Sb", "Sb", "Sb", "Sb", "Sb", "Sb", "Sb", "Sb", "Sb", "Sb", "Sb", "Sb", "Sb", "Sb", "Sb", "Sb", "Sb", "Sb", "Sb", "Sb", "Sb", "Sb", "Sb", "Sb", "Sb", "Sb", "Sb", "Sb", "Sb", "Sb", "Sb", "Sb", "Sb", "Sb", "Sb", "Sb", "Sb", "Sb", "Sb", "Sb", "Sb", "Sb", "Sb", "Sb", "Sb", "Sb", "Sb", "Sb", "Sb", "Sb", "Sb", "Sb", "Sb"], "positions_A": [[6.778, 5.331, 25.068], [6.794, 7.55, 26.607], [8.655, 6.397, 23.442], [4.89, 8.653, 25.024], [4.888, 10.864, 26.528], [6.844, 9.709, 23.406], [2.963, 11.942, 24.935], [2.99, 14.106, 26.555], [4.872, 13.03, 23.338], [10.603, 5.32, 24.967], [10.631, 7.527, 26.536], [12.498, 6.431, 23.339], [8.712, 8.628, 25.027], [8.711, 10.872, 26.531], [10.597, 9.71, 23.355], [6.798, 11.944, 24.938], [6.787, 14.14, 26.513], [8.698, 13.07, 23.335], [14.417, 5.345, 24.955], [14.388, 7.542, 26.532], [16.348, 6.488, 23.436], [12.52, 8.641, 24.922], [12.512, 10.836, 26.499], [14.454, 9.749, 23.351], [10.601, 11.939, 24.938], [10.569, 14.135, 26.551], [12.473, 13.083, 23.381], [-0.052, 0.001, 20.145], [4.099, 1.412, 20.162], [0.822, 4.254, 20.203], [-2.439, 7.121, 20.122], [8.186, 2.816, 20.145], [4.908, 5.626, 20.126], [1.622, 8.508, 20.151], [2.441, 6.132, 18.65], [6.53, 7.557, 18.641], [8.972, 0.467, 18.608], [5.734, 3.276, 18.62], [-0.807, 8.992, 18.609], [1.626, 1.892, 18.671], [-1.62, 4.724, 18.658], [4.089, 8.026, 16.306], [-3.271, 9.443, 16.306], [-0.818, 2.361, 16.306], [7.36, 5.193, 16.306], [6.542, 0.944, 16.306], [3.271, 3.777, 16.306], [0.0, 6.61, 16.306], [0.818, 4.249, 14.802], [4.906, 5.666, 14.802], [1.636, 8.498, 14.802], [4.089, 1.416, 14.802], [-2.453, 7.082, 14.802], [5.724, 9.915, 14.802], [8.178, 2.833, 14.802], [2.453, 6.138, 12.384], [6.542, 7.554, 12.384], [8.995, 0.472, 12.384], [5.724, 3.305, 12.384], [-0.818, 8.97, 12.384], [1.636, 1.888, 12.384], [-1.636, 4.721, 12.384], [-0.818, 2.361, 10.881], [3.271, 3.777, 10.881], [0.0, 6.61, 10.881], [-3.271, 9.443, 10.881], [7.36, 5.193, 10.881], [4.089, 8.026, 10.881], [6.542, 0.944, 10.881], [0.818, 4.249, 8.506], [4.906, 5.666, 8.506], [1.636, 8.498, 8.506], [4.089, 1.416, 8.506], [-2.453, 7.082, 8.506], [5.724, 9.915, 8.506], [8.178, 2.833, 8.506], [8.995, 0.472, 7.0], [1.636, 1.888, 7.0], [-1.636, 4.721, 7.0], [6.542, 7.554, 7.0], [5.724, 3.305, 7.0], [2.453, 6.138, 7.0], [-0.818, 8.97, 7.0]]}, "structure_after_dft": {"cell_A": [[11.449, 0.0, 0.0], [-5.724, 9.915, 0.0], [0.0, 0.0, 33.607]], "symbols": ["Sn", "Se", "Se", "Sn", "Se", "Se", "Sn", "Se", "Se", "Sn", "Se", "Se", "Sn", "Se", "Se", "Sn", "Se", "Se", "Sn", "Se", "Se", "Sn", "Se", "Se", "Sn", "Se", "Se", "Sb", "Sb", "Sb", "Sb", "Sb", "Sb", "Sb", "Sb", "Sb", "Sb", "Sb", "Sb", "Sb", "Sb", "Sb", "Sb", "Sb", "Sb", "Sb", "Sb", "Sb", "Sb", "Sb", "Sb", "Sb", "Sb", "Sb", "Sb", "Sb", "Sb", "Sb", "Sb", "Sb", "Sb", "Sb", "Sb", "Sb", "Sb", "Sb", "Sb", "Sb", "Sb", "Sb", "Sb", "Sb", "Sb", "Sb", "Sb", "Sb", "Sb", "Sb", "Sb", "Sb", "Sb", "Sb", "Sb"], "positions_A": [[6.777, 5.333, 25.059], [6.794, 7.553, 26.607], [8.656, 6.394, 23.436], [4.889, 8.656, 25.018], [4.886, 10.87, 26.533], [6.845, 9.715, 23.402], [2.963, 11.948, 24.933], [2.99, 14.109, 26.561], [4.874, 13.034, 23.341], [10.604, 5.321, 24.97], [10.634, 7.528, 26.541], [12.503, 6.427, 23.345], [8.71, 8.628, 25.018], [8.711, 10.868, 26.537], [10.6, 9.706, 23.352], [6.798, 11.946, 24.943], [6.79, 14.14, 26.526], [8.696, 13.071, 23.339], [14.418, 5.346, 24.965], [14.392, 7.548, 26.542], [16.346, 6.488, 23.432], [12.522, 8.64, 24.924], [12.512, 10.839, 26.503], [14.458, 9.75, 23.35], [10.597, 11.938, 24.935], [10.57, 14.131, 26.556], [12.472, 13.085, 23.376], [-0.055, -0.001, 20.109], [4.103, 1.414, 20.126], [0.825, 4.257, 20.165], [-2.432, 7.129, 20.08], [8.194, 2.817, 20.11], [4.918, 5.621, 20.084], [1.624, 8.51, 20.117], [2.444, 6.134, 18.608], [6.532, 7.559, 18.591], [8.972, 0.468, 18.559], [5.742, 3.274, 18.57], [-0.802, 8.999, 18.556], [1.627, 1.893, 18.633], [-1.616, 4.727, 18.614], [4.089, 8.026, 16.246], [-3.271, 9.443, 16.246], [-0.818, 2.361, 16.246], [7.36, 5.193, 16.246], [6.542, 0.944, 16.246], [3.271, 3.777, 16.246], [0.0, 6.61, 16.246], [0.818, 4.249, 14.745], [4.906, 5.666, 14.745], [1.636, 8.498, 14.745], [4.089, 1.416, 14.745], [-2.453, 7.082, 14.745], [5.724, 9.915, 14.745], [8.178, 2.833, 14.745], [2.453, 6.138, 12.417], [6.542, 7.554, 12.417], [8.995, 0.472, 12.417], [5.724, 3.305, 12.417], [-0.818, 8.97, 12.417], [1.636, 1.888, 12.417], [-1.636, 4.721, 12.417], [-0.818, 2.361, 10.92], [3.271, 3.777, 10.92], [0.0, 6.61, 10.92], [-3.271, 9.443, 10.92], [7.36, 5.193, 10.92], [4.089, 8.026, 10.92], [6.542, 0.944, 10.92], [0.818, 4.249, 8.575], [4.906, 5.666, 8.575], [1.636, 8.498, 8.575], [4.089, 1.416, 8.575], [-2.453, 7.082, 8.575], [5.724, 9.915, 8.575], [8.178, 2.833, 8.575], [8.995, 0.472, 7.064], [1.636, 1.888, 7.064], [-1.636, 4.721, 7.064], [6.542, 7.554, 7.064], [5.724, 3.305, 7.064], [2.453, 6.138, 7.064], [-0.818, 8.97, 7.064]]}}], "notes_on_the_results": {"notes": ["in the slab's own method the sheet's conduction edge lies at −0.05 eV from the Fermi level, so with 0.1 eV of smearing electrons enter that band and hold the Fermi level there; the electron barrier uses HSE06's edge with its spin–orbit shift, which lies at +0.19 eV from that one"]}, "run_times": ["starting structure from the learned potential PET-MAD, 2 runs (69 to 83 atoms): 34 to 37 s each on 16 vCPUs (AMD EPYC).", "r²SCAN+rVV10 relaxation in our DFT code, 2 runs (69 to 83 atoms): 245 to 455 s each on 16 vCPUs (AMD EPYC).", "r²SCAN+rVV10 single point in our DFT code, 2 runs (69 to 83 atoms): 252 to 366 s each on 60 vCPUs (AMD EPYC).", "r²SCAN+rVV10 single points on the whole and its two parts in our DFT code, 2 runs (69 to 83 atoms): 155 to 339 s each on 16 vCPUs (AMD EPYC)."]}